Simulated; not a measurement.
{"formula": "YbTaO4", "space_group": "P2/c", "property": "lattice thermal conductivity", "of": {"temperature_K": 600}, "method": {"name": "the phonons' Boltzmann equation with three-phonon, four-phonon and isotope scattering but none by spins, and wave-like tunnelling between branches, on forces from r²SCAN", "program": "The DFT code, phono3py 4.13 and FourPhonon 1.3, with our own scripts for the force constants", "known_error": "In our test of r²SCAN near 300 K on 7 crystals with such strongly damped phonons, it was typically a factor of 1.4 from the measured value, and mostly too low. None of those was a metal or a magnet, or held hydrogen."}, "notes": ["The crystal is taken as perfectly ordered, and any mixing of its elements on one kind of site, as in a solid solution, would usually lower the conductivity, and greatly if their masses differ widely.", "The conductivity is a mean over directions, for the perfect lattice as it is at 0 K, whether or not that survives to this temperature.", "The force constants were fitted to the forces in 118 randomly displaced supercells, with Born charges found by perturbation theory with PBEsol+U, on the crystal as relaxed in that, with a U of 5.4 eV on Yb.", "The forces are those of the ferromagnetic state that was calculated, at 0 K. Heat that the spins carry is left out, and so is their scattering of phonons. That scattering would lower the lattice's part, above all where the spins are disordered. In our test at 300 K, MnF₂, MnO and MnTe, and NiO and Fe₂O₃ with a U, came out at 0.7 to 1.4 times their measured conductivities, but Cr₂O₃ at 3.4 times.", "The strongest bonds set the cubic forces' share, which says little of a loosely held atom.", "The carriers' medians are weighted by the heat that each mode carries, and that of the free path needn't be the product of the other two. These medians follow whichever modes still carry the heat, so more scattering can raise them.", "Branches are counted from the lowest at each wavevector.", "The phonons' mesh has 729 wavevectors, and a listed mode's share of the heat is that of all its equivalent wavevectors together. The modes nearest Γ also stand for the longer waves that the mesh misses, so their shares, and those of the lowest frequencies, depend on the mesh.", "Tunnelling between branches is in the conductivity, and is left out of the shares of the heat and of the medians.", "The heat capacity and the diffusivity too are the vibrations' alone.", "Wavevectors q are in the reciprocal axes of the conventional cell.", "The values leave out spin–orbit coupling.", "The remaining notes are on the crystal's structure and ground state.", "r²SCAN binds trivalent Yb too weakly, by about 0.6 eV for each Yb atom beyond its usual error, and divalent YbCl₂ by 0.4, in our tests against measurement. It also puts Yb's filled 4f levels too high, which narrows the gap of a compound of divalent Yb or closes it.", "Beside the open 4f shell of trivalent Ce, Eu or Yb, the gap in r²SCAN usually opens at the 4f levels, and was 4 to 8 times too narrow in our tests on five oxides.", "With spin–orbit coupling a gap in r²SCAN is usually too narrow, so it needn't be nearer the real one than the gap without.", "r²SCAN can choose the wrong magnetic order, or give one to a crystal that really has none."], "caution": "Some of these results are doubtful; see the notes after them.", "structure": {"cell": {"a": 5.073, "b": 5.389, "c": 5.248, "beta": 96.17}, "sites": [["Yb", "2e", 0, 0.2346, 0.25], ["Ta", "2f", 0.5, 0.6994, 0.25], ["O", "4g", 0.2502, 0.0778, 0.5942], ["O", "4g", 0.2656, 0.4379, 0.9923]], "relaxed_in": "r²SCAN", "starting_structure": "a calculated one from the Materials Project"}, "values": {"conductivity_W_per_m_K": 3.3, "conductivity_by_axis_W_per_m_K": {"a": 3.7, "b": 2.4, "c": 3.7}, "principal_conductivities_W_per_m_K": [2.4, 3.4, 4.1], "isotopically_pure_conductivity_W_per_m_K": 3.3, "conductivity_in_100_nm_grains_W_per_m_K": 2.8, "conductivity_by_axis_within_one_100_nm_grain_W_per_m_K": {"a": 3.0, "b": 2.1, "c": 3.1}, "frequency_below_which_heat_is_carried_in_100_nm_grains_cm-1": {"50%": 82, "90%": 467}, "percent_of_heat_by_the_lowest_three_branches_in_100_nm_grains": 58, "lattice_thermal_diffusivity_mm2_per_s": 1.0, "isochoric_heat_capacity_MJ_per_m3_K": 3.22, "heat_carriers": {"median_free_path_nm": 8.6, "median_speed_km_per_s": 2.6, "median_lifetime_ps": 3.5, "percent_of_heat_capacity_that_carries_half_the_heat": 1.5}, "frequency_below_which_heat_is_carried_cm-1": {"50%": 69, "90%": 417}, "percent_of_heat_by_frequency_cm-1": {"0 to 100": 66, "100 to 200": 14, "200 to 300": 5, "300 to 400": 4, "400 to 500": 3, "500 to 600": 2, "over 600": 5}, "percent_of_heat_by_branch": {"1": 17, "2": 27, "3": 22, "4": 2, "5": 2, "6": 3, "7 to 36": 28}, "modes_that_carry_the_most_heat": [{"branch": 3, "at": "q = (1/9, 0, 0)", "equivalent_wavevectors": 2, "frequency_cm-1": 44, "speed_km_per_s": 5.8, "lifetime_ps": 24, "percent_of_heat": 4.4}, {"branch": 3, "at": "q = (0, 0, 1/9)", "equivalent_wavevectors": 2, "frequency_cm-1": 41, "speed_km_per_s": 5.7, "lifetime_ps": 23, "percent_of_heat": 4.0}, {"branch": 2, "at": "q = (1/9, 0, 1/9)", "equivalent_wavevectors": 2, "frequency_cm-1": 34, "speed_km_per_s": 3.1, "lifetime_ps": 39, "percent_of_heat": 1.6}, {"branch": 2, "at": "q = (1/9, 0, −1/9)", "equivalent_wavevectors": 2, "frequency_cm-1": 31, "speed_km_per_s": 2.9, "lifetime_ps": 35, "percent_of_heat": 1.5}, {"branch": 2, "at": "q = (0, 0, 1/9)", "equivalent_wavevectors": 2, "frequency_cm-1": 19, "speed_km_per_s": 2.6, "lifetime_ps": 35, "percent_of_heat": 1.3}, {"branch": 2, "at": "q = (0, 1/9, 0)", "equivalent_wavevectors": 2, "frequency_cm-1": 20, "speed_km_per_s": 2.9, "lifetime_ps": 30, "percent_of_heat": 1.3}, {"branch": 3, "at": "q = (0, 1/9, 1/9)", "equivalent_wavevectors": 4, "frequency_cm-1": 49, "speed_km_per_s": 5.0, "lifetime_ps": 5.6, "percent_of_heat": 1.2}, {"branch": 3, "at": "q = (1/9, 1/9, 0)", "equivalent_wavevectors": 4, "frequency_cm-1": 51, "speed_km_per_s": 5.0, "lifetime_ps": 5.3, "percent_of_heat": 1.2}], "heat_capacity_weighted_anharmonic_linewidth_percent_of_frequency": 4.4, "cubic_forces_at_classical_thermal_displacements_percent_of_harmonic": 20, "four_phonon_percent_of_heat_carrying_phonons_scattering": 10, "tunnelling_percent_of_conductivity": 15}, "ground_state": {"method": "r²SCAN", "program": "dft", "energy_above_hull_meV_per_atom": 0, "magnetic_order": "ferromagnetic", "kind_of_order_is_decided_in_this_method": false}, "notes_on_the_results": {"notes": ["The direction of the lowest principal value lies along b.", "The conductivity would be 10% higher without four-phonon scattering, and 1% lower in the relaxation-time approximation.", "Our own correction for the longest sound waves, which phono3py's mesh samples poorly, gives 10% of the conductivity.", "The grains' walls are taken to scatter every phonon. The conductivity in grains includes 0.51 W/(m K) of tunnelling, which was calculated again with the walls' scattering added to the modes' widths. The values by axis within one grain include tunnelling.", "Tunnelling isn't calculated again for the mean values without four-phonon scattering and with one isotope of each element, but is held at 0.51 W/(m K).", "By the fitted force constants, the lowest optical mode at Γ is 102 cm⁻¹, moving the atoms mostly along b, with 53% of its kinetic energy on Yb, 34% on Ta and 13% on O; and the lowest mode of the waves that double the cell, at q = (0, 1/2, 0), is 64 cm⁻¹, with 52% of its kinetic energy on Yb and 41% on Ta. A mode can be low because its atoms are heavy, so these shares needn't show which atom is held most loosely.", "At 600 K its phonons are strongly damped. Heat then also shifts their frequencies, which is left out, and can change the value by a third or more.", "A separate calculation of its harmonic spectrum, by frozen waves, found no imaginary mode at its own wavevectors.", "The remaining notes are on the crystal's structure and ground state.", "The magnetic order is undecided, since the lowest states are too close to rank with confidence.", "The gap depends on the order: in r²SCAN and on the same k-points, another state, with opposed spins and no net moment, has a gap that is 0.11 eV wider."]}, "run_times": {"this_property": ["Drawing of randomly displaced supercells: 2 s on 4 vCPUs (AMD EPYC).", "r²SCAN single point, 122 runs (spin-polarised): from 16 s (36 atoms, 12 k-points) to 66 s (60 atoms, 18 k-points) on 16 vCPUs (AMD EPYC), summing to 82 min.", "PBEsol+U single point, 5 runs (12 atoms, spin-polarised): from 9 s (36 k-points, light settings) to 80 s (280 k-points) on 4 vCPUs (AMD EPYC), summing to 2.6 min.", "PBEsol+U search for the lowest filling of the orbitals, 2 runs (12 atoms, 3×3×3 k-mesh, spin-polarised, light settings): 7 to 44 s each on 4 vCPUs (AMD EPYC).", "PBEsol+U relaxation (12 atoms, 72 k-points, spin-polarised, 10 steps): 47 s on 16 vCPUs (AMD EPYC).", "PBEsol+U single point with band energies, 2 runs (12 atoms, 280 k-points, spin-polarised): 24 s (bands at 20 k-points) and 28 s (bands at 149 k-points) on 16 vCPUs (AMD EPYC).", "PBEsol+U DFPT permittivity and Born charges with their ground state (12 atoms, 108 k-points, 144-point k-mesh for the field's response in a reduced basis, spin-polarised): 2.8 min on 16 vCPUs (AMD EPYC).", "phono3py and FourPhonon, phonon Boltzmann transport with three-phonon scattering and randomly sampled four-phonon processes, after a fit of force constants to given forces (12 atoms, 729 three-phonon q-points): 8.0 min on 16 vCPUs (AMD EPYC).", "Together these used 25 vCPU-hours."]}}